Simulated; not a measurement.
{"formula": "Mg3CdTe4", "space_group": "P-43m", "property": "second-order optical susceptibility", "method": {"name": "r²SCAN perturbation theory to third order, for the electrons at low frequency with the ions held, on the structure from r²SCAN+rVV10", "program": "The DFT code, with our own scripts for the figures over directions", "known_error": "In our tests on 17 crystals with gaps over 1.5 eV in r²SCAN, a main entry was typically 15% from the one measured with infrared light and at worst 3 times it, in NaNO₂, and small entries were far rougher."}, "notes": ["The response has local fields but no excitons, and keeps r²SCAN's own gap, which is about 2.5 eV on its k-mesh, though a mesh can miss the band edges.", "d is half of χ⁽²⁾, in Voigt's notation with x, y and z along a, b and c. Symmetry, and Kleinman's at low frequency, gives the entries that aren't listed, and all change sign in the inverted crystal.", "A powder's d is Kurtz and Perry's root mean square over orientations, which ignores phase matching. The largest d is a size, without its sign.", "A direction in square brackets is a lattice vector's.", "The values leave out spin–orbit coupling.", "The remaining notes are on the crystal's structure and ground state.", "The gap in r²SCAN+rVV10 is typically 20 to 30% too narrow, by our tests.", "With spin–orbit coupling a gap in r²SCAN+rVV10 is usually too narrow, so it needn't be nearer the real one than the gap without."], "values": {"powder_d_pm_per_V": 15.3, "largest_d_with_pump_and_harmonic_polarised_alike_pm_per_V": 20.8, "light_polarised_for_that_d": "along [111]", "d_pm_per_V": {"d14": 18.1}, "refractive_index": 2.343, "miller_ratio_pm_per_V": 0.169}, "structure": {"cell": {"a": 6.458}, "sites": [["Mg", "3c", 0, 0.5, 0.5], ["Cd", "1a", 0, 0, 0], ["Te", "4e", 0.253, 0.253, 0.253]], "relaxed_in": "r²SCAN+rVV10", "starting_structure": "an ordered model of a disordered alloy, made by putting other elements into a structure from the Materials Project or the Crystallography Open Database and relaxing it with the learned potential PET-OMat"}, "ground_state": {"method": "r²SCAN+rVV10", "program": "dft", "energy_above_hull_meV_per_atom": 2, "magnetic_order": "none"}, "notes_on_the_results": {"notes": ["Miller's ratio is the powder's d over the cube of the mean linear susceptibility. The run bounds its own numerical error at 0.02 pm/V in an entry of d."]}, "run_times": {"this_property": ["r²SCAN DFPT Raman tensors and χ⁽²⁾ with their ground state (8 atoms, 4×4×4 k-mesh, 5×5×5 k-mesh for the density and further k-points of its own for the field's response): 61 s on 16 vCPUs (AMD EPYC)."]}}